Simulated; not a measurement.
{"formula": "ZnGeO3", "space_group": "Pnma", "property": "orbital make-up of the electronic states", "method": {"name": "r²SCAN, with Löwdin's projections of the states", "program": "our DFT code", "known_error": "In our tests on 61 crystals, our DFT code and VASP agreed within 0.05 eV on a centre and 1 point on a share nine times in ten, but another choice of orbitals often changes a share by 10 to 60% of itself, and typically moves a centre by 0.1 eV, or by 0.3 for an early metal's d and 0.7 for a metal's p."}, "notes": ["Our DFT code projects the states on free atoms' orbitals, made orthogonal by Löwdin's method, and our own script averages over energy, so counts and shares are approximate.", "A shell's centre is the mean energy of the middle 80% of its filled states, over all its element's atoms, and its marks are the means around their 10% and 90% points. Its count includes its share of the bonds, so a formally empty shell has one too.", "What a shell has below the lowest energy that is counted, as in the 2s bands of N, O and F, is left out, so its count can be short.", "In our tests against measurement (in arXiv:1505.05245 and arXiv:2007.11150), r²SCAN put the d states of Zn and Cd 1.6 to 3.2 eV too high.", "Energies are from the valence-band top, and states are counted down to −12 eV, or −17 for Zn 3d and Ge 4s. A shell may have gaps between its marks, so its centre is a mean and needn't be a level. Weight in a distant band can pull a mark far out, and the centre too.", "The shares of the highest filled and the lowest empty state are means over any states that are degenerate with them. Those within 0.3 eV can differ, since a flatter band nearby can outweigh that state.", "The remaining notes are on the crystal's structure and ground state.", "The gap in r²SCAN is typically 20 to 30% too narrow, by our tests."], "caution": "Some of these results are doubtful; see the notes after them.", "structure": {"cell": {"a": 5.073, "b": 7.314, "c": 4.992}, "sites": [["Zn", "4c", 0.0392, 0.25, 0.4952], ["Ge", "4a", 0, 0, 0], ["O", "4c", 0.4418, 0.25, 0.6141], ["O", "8d", 0.191, 0.5608, 0.6849]], "relaxed_in": "r²SCAN", "starting_structure": "a calculated one from the Materials Cloud three-dimensional crystals database, as copied in the data set Massive Atomic Diversity"}, "values": {"filled_shells": {"Zn 3d": {"electrons_per_atom": 9.9, "centre_eV": -4.24, "lower_mark_eV": -5.3, "upper_mark_eV": -2.3}, "Ge 4s": {"electrons_per_atom": 0.6, "centre_eV": -8.01, "lower_mark_eV": -9.5, "upper_mark_eV": -4.2}, "Ge 4p": {"electrons_per_atom": 1.0, "centre_eV": -5.12, "lower_mark_eV": -7.4, "upper_mark_eV": -2.5}, "O 2p": {"electrons_per_atom": 5.1, "centre_eV": -2.8, "lower_mark_eV": -6.5, "upper_mark_eV": -0.4}}, "shares_within_0.3_eV_of_the_valence_band_top_percent": {"O 2p": 87, "Zn 3d": 11, "the rest": 1}, "shares_within_0.3_eV_of_the_conduction_band_bottom_percent": {"Ge 4s": 35, "O 2p": 13, "Ge 4p": 1, "the rest": 52}, "shares_of_the_highest_filled_state_percent": {"O 2p": 88, "Zn 3d": 11, "the rest": 1}, "shares_of_the_lowest_empty_state_percent": {"Ge 4s": 35, "O 2p": 8, "the rest": 57}}, "ground_state": {"method": "r²SCAN", "program": "our DFT code", "energy_above_hull_meV_per_atom": 100, "magnetic_order": "none"}, "notes_on_the_results": {"notes": ["The rest of the states lies in shells that aren't named, such as most elements' outer s, or in no orbital, as between the atoms. At the conduction-band bottom it is so large that the named shells are a poor description. Most metals' empty p shells aren't projected on, so their neighbours' counts and shares take in part of that weight.", "The remaining notes are on the crystal's structure and ground state.", "Another structure of this formula, one from the Materials Project in space group R-3, lies 84 meV per atom below the crystal."]}, "run_times": {"this_property": ["Our DFT code, r²SCAN single point with density of states (20 atoms, 100 k-points, 968-point k-mesh for the density of states): 17 s on 16 vCPUs (AMD EPYC)."]}}